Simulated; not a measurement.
{"material": "amorphous Si₀.₉Al₀.₁O₁.₉₅ on InAlAs₂", "family": "amorphous insulators on silicon, germanium and other cubic channels", "design": {"channel": "InAlAs2", "host": "Si", "guest": "Al", "share": 0.1, "nitrogen": 0}, "what": "one periodic stack of amorphous Si₀.₉Al₀.₁O₁.₉₅ and InAlAs₂(001), with two interfaces", "formula": "Al30In24As40O119Si49", "method": "A stack is periodic, with two abrupt interfaces on InAlAs₂(001), and has no native oxide, interlayer, hydrogen or fixed charge. Both of the channel's faces end in Al and In. The insulator has just enough extra anions to take the electrons of the faces' cut bonds. The channel is an unstrained, ordered cell of eight atoms, and not a random alloy. The insulator was melted and quenched between the faces by the learned potential PET-MAD, with every mass set to 25 u, under restraints that keep the channel whole, its back bonds free of anions, the anions apart and the film unpolarised. Then r²SCAN relaxed it for up to about eight steps at one k-point, with the channel's inner planes held, and lined up the two sides by the potentials at their atoms. The insulator's edges are medians over 6 cells of the glass alone, which PET-MAD quenched and r²SCAN relaxed. They are from PBE0 with 1/ε∞ of exact exchange, in one snapshot of PET-MAD's zero-point and 300 K vibrations. The channel's edges are HSE06's at r²SCAN's lattice, with the valence edge raised as spin–orbit coupling raises r²SCAN's. The code is our DFT code, but for the channel's lattice and spin–orbit shift and the glass's ε∞, which are VASP's.", "check_against_measurements": {"summary": "This method failed its check, against internal photoemission from one group on 12 channels and photoemission from seven groups on silicon. Between channels, a change in the insulator's conduction edge over the channel's valence edge was 0.68 eV off (root mean square), where 0.5 was allowed and predicting no change gives 0.70. A change of insulator was 0.69 eV off for electrons, against 0.64, and 0.87 for holes, against 0.92. Without silica, both were about twice as far off as predicting no change. Against internal photoemission, the conduction edges of insulators other than silica lay 0.5 eV too low on silicon, on average, and 0.5 eV too high on germanium. Barriers for holes were 0.7 eV too high on average, and Al₂O₃'s and HfO₂'s on silicon 0.9 to 2.3 eV too high. Nine of the alloy channels weren't compared, SiGe among them. The channel's gap, which the barrier for electrons subtracts, is unchecked, as are the density, the permittivity and the bonds.", "properties": {}}, "caveats": ["The potential feels no long-range field, and it sets where the ions near the interface end up, and so the interface's dipole. Melting eight pairs again in r²SCAN moved their mean barriers by up to 0.7 eV, and the standard errors leave that out.", "A stack has a gap if r²SCAN gives it over 0.3 eV at its one k-point. The others are averaged in, and the mean is unsound if they are the majority.", "By our own rule, a cell is partly crystallised if its cations' strongest Bragg peak is over half a perfect crystal's. Glassy ones have 0.15 to 0.4 of it, and some lie between.", "The hybrid's gaps of these glasses can miss those of real films by about 2 eV either way. Silica's is 9.9 eV against a measured 8.9 (Afanas'ev and Stesmans, 2000)."], "this_stack": {"electron_barrier_ev": 4.055, "hole_barrier_ev": 3.902, "r2scan_gap_at_one_k_point_ev": 1.18}, "mean_of_all_stacks": {"electron_barrier_ev": 3.741, "hole_barrier_ev": 4.214, "percent_with_a_gap": 100.0}, "partly_crystallised": false, "strongest_bragg_peak_of_the_cations": 0.164, "mean_atom_of_the_channel_faces": {"bonds_to_insulator_anions": 2.0, "bonds_to_insulator_cations": 0.188, "bonds_along_the_face": 0.0, "share_with_under_four_bonds": 0.25}, "largest_force_left_ev_angstrom": 0.074, "quench_ps": 13.8, "structure_from_learned_potential": {"lattice_angstrom": [[11.771, 0.0, 0.0], [0.0, 11.771, 0.0], [0.0, 0.0, 34.452]], "sites_fractional": [["Al", 0.0227, 0.0208, 0.432], ["In", 0.2596, 0.2888, 0.4116], ["Al", 0.9448, 0.5185, 0.4379], ["In", 0.2679, 0.7437, 0.4093], ["Al", 0.4711, 0.996, 0.4324], ["In", 0.7805, 0.2706, 0.4285], ["Al", 0.4563, 0.5537, 0.4497], ["In", 0.6979, 0.7399, 0.4176], ["As", 0.0943, 0.4053, 0.3865], ["As", 0.3858, 0.1295, 0.3842], ["As", 0.1086, 0.8744, 0.386], ["As", 0.4072, 0.6078, 0.3773], ["As", 0.6117, 0.3735, 0.3919], ["As", 0.9043, 0.134, 0.3851], ["As", 0.5981, 0.9, 0.3802], ["As", 0.863, 0.6259, 0.3834], ["Al", 0.0052, 0.2595, 0.3416], ["In", 0.248, 0.9992, 0.342], ["Al", 0.9942, 0.7481, 0.3426], ["In", 0.2479, 0.5011, 0.3401], ["Al", 0.5116, 0.253, 0.3436], ["In", 0.7589, 0.0097, 0.3432], ["Al", 0.5028, 0.7556, 0.3396], ["In", 0.7374, 0.4855, 0.3422], ["As", 0.1142, 0.125, 0.299], ["As", 0.3858, 0.375, 0.299], ["As", 0.1142, 0.625, 0.299], ["As", 0.3858, 0.875, 0.299], ["As", 0.6142, 0.125, 0.299], ["As", 0.8858, 0.375, 0.299], ["As", 0.6142, 0.625, 0.299], ["As", 0.8858, 0.875, 0.299], ["Al", 0.0, 0.0, 0.2562], ["In", 0.25, 0.25, 0.2562], ["Al", 0.0, 0.5, 0.2562], ["In", 0.25, 0.75, 0.2562], ["Al", 0.5, 0.0, 0.2562], ["In", 0.75, 0.25, 0.2562], ["Al", 0.5, 0.5, 0.2562], ["In", 0.75, 0.75, 0.2562], ["As", 0.1142, 0.375, 0.2135], ["As", 0.3858, 0.125, 0.2135], ["As", 0.1142, 0.875, 0.2135], ["As", 0.3858, 0.625, 0.2135], ["As", 0.6142, 0.375, 0.2135], ["As", 0.8858, 0.125, 0.2135], ["As", 0.6142, 0.875, 0.2135], ["As", 0.8858, 0.625, 0.2135], ["Al", 0.0, 0.25, 0.1708], ["In", 0.25, 0.0, 0.1708], ["Al", 0.0, 0.75, 0.1708], ["In", 0.25, 0.5, 0.1708], ["Al", 0.5, 0.25, 0.1708], ["In", 0.75, 0.0, 0.1708], ["Al", 0.5, 0.75, 0.1708], ["In", 0.75, 0.5, 0.1708], ["As", 0.1142, 0.125, 0.1281], ["As", 0.3858, 0.375, 0.1281], ["As", 0.1142, 0.625, 0.1281], ["As", 0.3858, 0.875, 0.1281], ["As", 0.6142, 0.125, 0.1281], ["As", 0.8858, 0.375, 0.1281], ["As", 0.6142, 0.625, 0.1281], ["As", 0.8858, 0.875, 0.1281], ["Al", 0.0021, 0.0011, 0.086], ["In", 0.2518, 0.25, 0.085], ["Al", 0.0113, 0.4939, 0.0849], ["In", 0.2501, 0.7504, 0.0829], ["Al", 0.5081, 0.9881, 0.0891], ["In", 0.7534, 0.2502, 0.0862], ["Al", 0.4964, 0.5068, 0.0842], ["In", 0.7706, 0.7318, 0.0879], ["As", 0.1376, 0.3898, 0.0401], ["As", 0.3914, 0.1097, 0.0494], ["As", 0.0911, 0.8634, 0.0433], ["As", 0.3946, 0.6331, 0.0374], ["As", 0.6155, 0.3773, 0.0443], ["As", 0.9037, 0.1394, 0.0423], ["As", 0.637, 0.8644, 0.0515], ["As", 0.9039, 0.6185, 0.0399], ["Al", 0.0168, 0.2723, 0.9987], ["In", 0.2453, 0.9851, 0.0138], ["Al", 0.0288, 0.6854, 0.9848], ["In", 0.2524, 0.5295, 0.9876], ["Al", 0.5218, 0.2219, 0.0092], ["In", 0.7325, 0.0295, 0.0159], ["Al", 0.544, 0.7503, 0.0017], ["In", 0.7808, 0.4671, 0.0034], ["Si", 0.9452, 0.06, 0.7309], ["O", 0.5176, 0.2495, 0.9111], ["O", 0.2524, 0.2609, 0.4742], ["Si", 0.5863, 0.2242, 0.72], ["O", 0.4812, 0.2104, 0.7507], ["Si", 0.0917, 0.1062, 0.9362], ["Si", 0.442, 0.7368, 0.8945], ["Al", 0.6412, 0.9328, 0.8218], ["Si", 0.3486, 0.2425, 0.7563], ["O", 0.6293, 0.159, 0.5309], ["Si", 0.4589, 0.6652, 0.6904], ["O", 0.4044, 0.753, 0.7215], ["O", 0.4969, 0.9406, 0.8274], ["O", 0.7992, 0.4715, 0.8471], ["Si", 0.198, 0.0439, 0.72], ["Si", 0.1198, 0.5169, 0.7561], ["Al", 0.9126, 0.3284, 0.5053], ["O", 0.2688, 0.0374, 0.5975], ["O", 0.3042, 0.9001, 0.9614], ["O", 0.6954, 0.2552, 0.7436], ["O", 0.1048, 0.3697, 0.9242], ["O", 0.4021, 0.6773, 0.6481], ["O", 0.5968, 0.1403, 0.626], ["O", 0.2047, 0.0493, 0.9162], ["Si", 0.196, 0.33, 0.8202], ["Si", 0.3633, 0.3427, 0.486], ["Al", 0.0243, 0.036, 0.6545], ["O", 0.9988, 0.893, 0.6629], ["O", 0.4715, 0.3355, 0.6153], ["O", 0.7504, 0.6092, 0.4914], ["O", 0.3435, 0.6627, 0.4637], ["Si", 0.6389, 0.5705, 0.5181], ["Si", 0.3446, 0.7662, 0.6193], ["O", 0.967, 0.7276, 0.7144], ["Si", 0.1385, 0.6617, 0.5722], ["O", 0.8864, 0.8067, 0.5104], ["O", 0.2947, 0.2503, 0.9157], ["O", 0.3412, 0.3637, 0.7365], ["Al", 0.7563, 0.1757, 0.7802], ["O", 0.1103, 0.0223, 0.8493], ["O", 0.0278, 0.1678, 0.9007], ["O", 0.7187, 0.8364, 0.4648], ["O", 0.2015, 0.1357, 0.5331], ["O", 0.9068, 0.9257, 0.896], ["O", 0.8899, 0.6336, 0.5492], ["O", 0.4159, 0.6082, 0.5496], ["O", 0.1314, 0.085, 0.4577], ["O", 0.2608, 0.9243, 0.7243], ["O", 0.0125, 0.9832, 0.5344], ["Si", 0.9418, 0.0337, 0.5735], ["O", 0.9807, 0.4401, 0.5316], ["Si", 0.9742, 0.6517, 0.7528], ["O", 0.3901, 0.8706, 0.441], ["Si", 0.8249, 0.7576, 0.8184], ["Si", 0.5061, 0.144, 0.5118], ["Si", 0.8351, 0.563, 0.8798], ["O", 0.9522, 0.1165, 0.6883], ["O", 0.1539, 0.4254, 0.7895], ["O", 0.7343, 0.3162, 0.8983], ["O", 0.8158, 0.2032, 0.4838], ["O", 0.7526, 0.5823, 0.9179], ["Si", 0.2363, 0.3749, 0.9082], ["O", 0.4397, 0.7994, 0.5866], ["Si", 0.189, 0.961, 0.8803], ["O", 0.766, 0.0061, 0.5092], ["Si", 0.9738, 0.8544, 0.5466], ["O", 0.1047, 0.6492, 0.7721], ["O", 0.8878, 0.9336, 0.7274], ["O", 0.1251, 0.851, 0.9068], ["Si", 0.8724, 0.6607, 0.5042], ["O", 0.6017, 0.0837, 0.7061], ["O", 0.725, 0.991, 0.8575], ["O", 0.4478, 0.8082, 0.5117], ["O", 0.6582, 0.8706, 0.7276], ["Si", 0.4355, 0.9355, 0.9464], ["O", 0.019, 0.0814, 0.6074], ["Al", 0.5482, 0.0371, 0.6565], ["O", 0.297, 0.9107, 0.8604], ["Si", 0.391, 0.8585, 0.8295], ["O", 0.6215, 0.6445, 0.9768], ["Si", 0.3669, 0.8641, 0.7448], ["Si", 0.4373, 0.7661, 0.4678], ["O", 0.5862, 0.4524, 0.9374], ["O", 0.0338, 0.2449, 0.4989], ["O", 0.2783, 0.2532, 0.5952], ["O", 0.1099, 0.1806, 0.9746], ["O", 0.4178, 0.2686, 0.9782], ["O", 0.6325, 0.1446, 0.9921], ["O", 0.5922, 0.8979, 0.656], ["Si", 0.6005, 0.3538, 0.9038], ["O", 0.4285, 0.0711, 0.9414], ["O", 0.3719, 0.4219, 0.4474], ["O", 0.424, 0.7367, 0.8485], ["O", 0.9112, 0.0965, 0.843], ["O", 0.4729, 0.265, 0.4913], ["Si", 0.6606, 0.8126, 0.6842], ["O", 0.0764, 0.7686, 0.5515], ["O", 0.3303, 0.8343, 0.7887], ["O", 0.7928, 0.7974, 0.674], ["Si", 0.5833, 0.2738, 0.6327], ["O", 0.0805, 0.0418, 0.7426], ["O", 0.6878, 0.3363, 0.6118], ["O", 0.0518, 0.5745, 0.593], ["O", 0.302, 0.8726, 0.6443], ["O", 0.844, 0.1209, 0.562], ["Si", 0.4109, 0.2087, 0.9364], ["Si", 0.1462, 0.1771, 0.4926], ["Si", 0.3166, 0.4523, 0.7027], ["O", 0.3028, 0.4736, 0.5947], ["O", 0.2016, 0.5137, 0.7181], ["O", 0.331, 0.4105, 0.5241], ["Si", 0.725, 0.3559, 0.8513], ["O", 0.8739, 0.6851, 0.7824], ["O", 0.9164, 0.9473, 0.4536], ["O", 0.0906, 0.2429, 0.8303], ["O", 0.0234, 0.9947, 0.9536], ["Si", 0.0016, 0.4481, 0.9385], ["O", 0.8848, 0.3978, 0.4575], ["Si", 0.4801, 0.729, 0.5489], ["O", 0.2723, 0.1495, 0.734], ["Si", 0.0358, 0.1397, 0.854], ["Al", 0.2319, 0.7819, 0.9411], ["O", 0.2337, 0.3894, 0.8611], ["O", 0.5703, 0.2933, 0.6802], ["Si", 0.9125, 0.8387, 0.6936], ["O", 0.8857, 0.1295, 0.7644], ["Si", 0.9934, 0.8831, 0.9277], ["O", 0.9447, 0.5077, 0.9016], ["Si", 0.7646, 0.1428, 0.5234], ["O", 0.4029, 0.0634, 0.661], ["O", 0.3296, 0.7018, 0.9178], ["O", 0.8971, 0.8758, 0.8238], ["O", 0.9256, 0.3652, 0.9693], ["O", 0.6684, 0.4823, 0.5524], ["O", 0.2321, 0.7106, 0.6011], ["O", 0.1761, 0.7072, 0.9795], ["O", 0.2011, 0.5894, 0.5384], ["O", 0.2967, 0.4703, 0.9342], ["O", 0.7487, 0.26, 0.8209], ["Si", 0.3131, 0.52, 0.551], ["O", 0.5408, 0.6953, 0.4469], ["O", 0.8515, 0.6826, 0.8582], ["Si", 0.5989, 0.9853, 0.7413], ["O", 0.1802, 0.0503, 0.6704], ["O", 0.4719, 0.868, 0.9078], ["O", 0.5035, 0.0518, 0.4769], ["O", 0.594, 0.6908, 0.6874], ["O", 0.8564, 0.4598, 0.5953], ["O", 0.4665, 0.9589, 0.7474], ["O", 0.5121, 0.8805, 0.9801], ["O", 0.0468, 0.5456, 0.9675], ["O", 0.2983, 0.3839, 0.6621], ["O", 0.899, 0.8993, 0.583], ["O", 0.6946, 0.7953, 0.8139], ["O", 0.7963, 0.3097, 0.541], ["O", 0.4253, 0.5373, 0.7027], ["O", 0.6628, 0.0359, 0.7801], ["Si", 0.7502, 0.3929, 0.5752], ["Si", 0.8163, 0.9116, 0.4818], ["Si", 0.6237, 0.5862, 0.9339], ["O", 0.4163, 0.1256, 0.5473], ["Si", 0.293, 0.0084, 0.6423], ["Si", 0.9493, 0.5186, 0.5675], ["O", 0.5457, 0.5171, 0.4891], ["O", 0.9641, 0.6254, 0.472], ["O", 0.9594, 0.7775, 0.9535], ["O", 0.546, 0.6544, 0.9044], ["Si", 0.2927, 0.1413, 0.5678], ["O", 0.3, 0.2577, 0.8005], ["Si", 0.8583, 0.9732, 0.8545], ["O", 0.6094, 0.69, 0.5413], ["O", 0.5905, 0.3977, 0.8587], ["O", 0.9844, 0.5135, 0.7431], ["Si", 0.3375, 0.3594, 0.6177]]}, "structure_after_r2scan": {"lattice_angstrom": [[11.771, 0.0, 0.0], [0.0, 11.771, 0.0], [0.0, 0.0, 34.452]], "sites_fractional": [["Al", 0.0047, 0.0137, 0.4318], ["In", 0.2481, 0.2804, 0.4107], ["Al", 0.9291, 0.517, 0.4396], ["In", 0.2578, 0.7432, 0.4094], ["Al", 0.4647, 0.9917, 0.4322], ["In", 0.7705, 0.264, 0.4282], ["Al", 0.4387, 0.5491, 0.4496], ["In", 0.6855, 0.734, 0.4187], ["As", 0.0867, 0.4012, 0.3863], ["As", 0.3816, 0.1277, 0.3842], ["As", 0.1002, 0.8733, 0.386], ["As", 0.3972, 0.6085, 0.3768], ["As", 0.6043, 0.3715, 0.3926], ["As", 0.8962, 0.1312, 0.3846], ["As", 0.5925, 0.8967, 0.3801], ["As", 0.8561, 0.6269, 0.3846], ["Al", 0.0016, 0.256, 0.3416], ["In", 0.2452, 0.9962, 0.3422], ["Al", 0.99, 0.7452, 0.3425], ["In", 0.2426, 0.4954, 0.3403], ["Al", 0.508, 0.2519, 0.3434], ["In", 0.7543, 0.0054, 0.3432], ["Al", 0.499, 0.7527, 0.3395], ["In", 0.7347, 0.4824, 0.3431], ["As", 0.1142, 0.125, 0.299], ["As", 0.3858, 0.375, 0.299], ["As", 0.1142, 0.625, 0.299], ["As", 0.3858, 0.875, 0.299], ["As", 0.6142, 0.125, 0.299], ["As", 0.8858, 0.375, 0.299], ["As", 0.6142, 0.625, 0.299], ["As", 0.8858, 0.875, 0.299], ["Al", 0.0, 0.0, 0.2562], ["In", 0.25, 0.25, 0.2562], ["Al", 0.0, 0.5, 0.2562], ["In", 0.25, 0.75, 0.2562], ["Al", 0.5, 0.0, 0.2562], ["In", 0.75, 0.25, 0.2562], ["Al", 0.5, 0.5, 0.2562], ["In", 0.75, 0.75, 0.2562], ["As", 0.1142, 0.375, 0.2135], ["As", 0.3858, 0.125, 0.2135], ["As", 0.1142, 0.875, 0.2135], ["As", 0.3858, 0.625, 0.2135], ["As", 0.6142, 0.375, 0.2135], ["As", 0.8858, 0.125, 0.2135], ["As", 0.6142, 0.875, 0.2135], ["As", 0.8858, 0.625, 0.2135], ["Al", 0.0, 0.25, 0.1708], ["In", 0.25, 0.0, 0.1708], ["Al", 0.0, 0.75, 0.1708], ["In", 0.25, 0.5, 0.1708], ["Al", 0.5, 0.25, 0.1708], ["In", 0.75, 0.0, 0.1708], ["Al", 0.5, 0.75, 0.1708], ["In", 0.75, 0.5, 0.1708], ["As", 0.1142, 0.125, 0.1281], ["As", 0.3858, 0.375, 0.1281], ["As", 0.1142, 0.625, 0.1281], ["As", 0.3858, 0.875, 0.1281], ["As", 0.6142, 0.125, 0.1281], ["As", 0.8858, 0.375, 0.1281], ["As", 0.6142, 0.625, 0.1281], ["As", 0.8858, 0.875, 0.1281], ["Al", 0.0038, 0.9987, 0.0859], ["In", 0.2513, 0.2499, 0.0847], ["Al", 0.0114, 0.492, 0.0848], ["In", 0.2499, 0.75, 0.0827], ["Al", 0.5096, 0.9858, 0.0883], ["In", 0.7528, 0.2485, 0.0864], ["Al", 0.4979, 0.5045, 0.0838], ["In", 0.7674, 0.7345, 0.088], ["As", 0.133, 0.3853, 0.0382], ["As", 0.3901, 0.107, 0.049], ["As", 0.0897, 0.8598, 0.0427], ["As", 0.3927, 0.6287, 0.0368], ["As", 0.6105, 0.3688, 0.0432], ["As", 0.8998, 0.1344, 0.0427], ["As", 0.6354, 0.862, 0.0487], ["As", 0.8967, 0.6124, 0.0412], ["Al", 0.0111, 0.2613, 0.9984], ["In", 0.2421, 0.9844, 0.0133], ["Al", 0.0097, 0.6698, 0.9839], ["In", 0.2539, 0.5197, 0.9871], ["Al", 0.5185, 0.2137, 0.0064], ["In", 0.732, 0.0264, 0.0122], ["Al", 0.5421, 0.7406, 0.0001], ["In", 0.7827, 0.4527, 0.0055], ["Si", 0.9237, 0.0305, 0.7324], ["O", 0.507, 0.2282, 0.9095], ["O", 0.2378, 0.2527, 0.4732], ["Si", 0.5665, 0.1987, 0.7194], ["O", 0.4631, 0.1896, 0.7508], ["Si", 0.0798, 0.0938, 0.9365], ["Si", 0.4187, 0.7116, 0.895], ["Al", 0.6239, 0.9105, 0.8218], ["Si", 0.3293, 0.2176, 0.7562], ["O", 0.6131, 0.1555, 0.5313], ["Si", 0.4361, 0.641, 0.6907], ["O", 0.3846, 0.7241, 0.7238], ["O", 0.4794, 0.9126, 0.8272], ["O", 0.7767, 0.4551, 0.8424], ["Si", 0.1778, 0.0157, 0.7213], ["Si", 0.1027, 0.4982, 0.7562], ["Al", 0.8964, 0.3228, 0.505], ["O", 0.2498, 0.0302, 0.5981], ["O", 0.2926, 0.8815, 0.9619], ["O", 0.6792, 0.2269, 0.7412], ["O", 0.0948, 0.3595, 0.9252], ["O", 0.3748, 0.6622, 0.6496], ["O", 0.5748, 0.1159, 0.6251], ["O", 0.1908, 0.0329, 0.9168], ["Si", 0.1814, 0.314, 0.8204], ["Si", 0.3465, 0.3372, 0.4853], ["Al", 0.0032, 0.0162, 0.656], ["O", 0.976, 0.8726, 0.6621], ["O", 0.4486, 0.3107, 0.615], ["O", 0.7256, 0.6005, 0.4931], ["O", 0.3287, 0.6615, 0.4632], ["Si", 0.615, 0.5571, 0.5196], ["Si", 0.3187, 0.7497, 0.6201], ["O", 0.9492, 0.701, 0.7113], ["Si", 0.11, 0.6478, 0.5737], ["O", 0.8628, 0.8004, 0.5117], ["O", 0.2823, 0.2335, 0.9147], ["O", 0.3141, 0.3308, 0.7321], ["Al", 0.7343, 0.1503, 0.7795], ["O", 0.0941, 0.0073, 0.8503], ["O", 0.0178, 0.1581, 0.9011], ["O", 0.6989, 0.8335, 0.4658], ["O", 0.1857, 0.1198, 0.5312], ["O", 0.8871, 0.9095, 0.8963], ["O", 0.8588, 0.6297, 0.5519], ["O", 0.3803, 0.6075, 0.5439], ["O", 0.1101, 0.0828, 0.4572], ["O", 0.2385, 0.8942, 0.7235], ["O", 0.991, 0.9719, 0.5366], ["Si", 0.9199, 0.0222, 0.5756], ["O", 0.9484, 0.4403, 0.5319], ["Si", 0.9582, 0.6329, 0.7514], ["O", 0.3834, 0.8665, 0.4404], ["Si", 0.8141, 0.7415, 0.818], ["Si", 0.4901, 0.1389, 0.5123], ["Si", 0.819, 0.5414, 0.876], ["O", 0.9282, 0.0911, 0.6904], ["O", 0.1392, 0.4095, 0.7899], ["O", 0.7214, 0.2979, 0.8951], ["O", 0.805, 0.1985, 0.4839], ["O", 0.7335, 0.5689, 0.9124], ["Si", 0.2254, 0.3595, 0.9084], ["O", 0.4136, 0.7844, 0.5875], ["Si", 0.1724, 0.9446, 0.8812], ["O", 0.751, 0.0056, 0.5086], ["Si", 0.9492, 0.8437, 0.5484], ["O", 0.0894, 0.6325, 0.77], ["O", 0.8673, 0.9041, 0.7276], ["O", 0.1066, 0.8377, 0.9082], ["Si", 0.846, 0.6544, 0.5064], ["O", 0.5788, 0.0581, 0.7056], ["O", 0.7077, 0.9757, 0.8561], ["O", 0.4383, 0.8039, 0.512], ["O", 0.6355, 0.8455, 0.727], ["Si", 0.422, 0.9162, 0.9453], ["O", 0.9986, 0.0667, 0.6096], ["Al", 0.5265, 0.0135, 0.6561], ["O", 0.2787, 0.8923, 0.8607], ["Si", 0.3704, 0.835, 0.8302], ["O", 0.6129, 0.632, 0.9742], ["Si", 0.3445, 0.8375, 0.7455], ["Si", 0.4264, 0.7616, 0.4681], ["O", 0.5788, 0.4309, 0.9373], ["O", 0.0235, 0.2471, 0.5009], ["O", 0.2533, 0.2465, 0.5912], ["O", 0.1038, 0.1675, 0.9747], ["O", 0.4088, 0.2518, 0.9763], ["O", 0.6306, 0.1406, 0.9882], ["O", 0.5702, 0.8742, 0.6554], ["Si", 0.5884, 0.3343, 0.9029], ["O", 0.4136, 0.0518, 0.9393], ["O", 0.357, 0.4157, 0.4465], ["O", 0.3991, 0.7119, 0.8489], ["O", 0.8951, 0.0831, 0.845], ["O", 0.4556, 0.2604, 0.4923], ["Si", 0.6382, 0.7881, 0.6835], ["O", 0.0511, 0.7565, 0.5529], ["O", 0.3073, 0.813, 0.7896], ["O", 0.7707, 0.7733, 0.6732], ["Si", 0.5605, 0.2492, 0.6321], ["O", 0.0595, 0.0128, 0.7433], ["O", 0.6642, 0.3131, 0.611], ["O", 0.0204, 0.5656, 0.5953], ["O", 0.273, 0.8581, 0.6431], ["O", 0.8243, 0.111, 0.5641], ["Si", 0.3993, 0.1902, 0.9349], ["Si", 0.1304, 0.1723, 0.4923], ["Si", 0.2935, 0.4282, 0.701], ["O", 0.2954, 0.4648, 0.5938], ["O", 0.1824, 0.4926, 0.7178], ["O", 0.306, 0.4045, 0.5225], ["Si", 0.7049, 0.3384, 0.8485], ["O", 0.8604, 0.6747, 0.7804], ["O", 0.8992, 0.9375, 0.4531], ["O", 0.0761, 0.2265, 0.83], ["O", 0.0041, 0.9869, 0.953], ["Si", 0.9832, 0.4309, 0.9363], ["O", 0.8725, 0.3921, 0.4567], ["Si", 0.4563, 0.7194, 0.5491], ["O", 0.2553, 0.1161, 0.7376], ["Si", 0.0207, 0.1255, 0.8548], ["Al", 0.2131, 0.767, 0.9427], ["O", 0.2196, 0.3735, 0.8611], ["O", 0.5487, 0.2676, 0.6796], ["Si", 0.8915, 0.8134, 0.6925], ["O", 0.8634, 0.097, 0.7665], ["Si", 0.9748, 0.8727, 0.9285], ["O", 0.9229, 0.474, 0.8972], ["Si", 0.7499, 0.1423, 0.5247], ["O", 0.3822, 0.0426, 0.6617], ["O", 0.3046, 0.6829, 0.9182], ["O", 0.8828, 0.8618, 0.8241], ["O", 0.9144, 0.3464, 0.9688], ["O", 0.6436, 0.4617, 0.5517], ["O", 0.2079, 0.6923, 0.6016], ["O", 0.158, 0.6856, 0.9798], ["O", 0.1674, 0.5706, 0.5401], ["O", 0.2904, 0.4533, 0.9337], ["O", 0.7238, 0.2405, 0.8185], ["Si", 0.2872, 0.5114, 0.5502], ["O", 0.5278, 0.6876, 0.4473], ["O", 0.8473, 0.6612, 0.8558], ["Si", 0.5757, 0.9597, 0.7408], ["O", 0.1592, 0.0314, 0.6719], ["O", 0.4537, 0.8424, 0.9074], ["O", 0.4909, 0.0491, 0.4768], ["O", 0.5708, 0.6667, 0.6862], ["O", 0.8269, 0.4479, 0.5962], ["O", 0.4435, 0.9332, 0.7468], ["O", 0.5052, 0.8685, 0.9782], ["O", 0.0096, 0.5375, 0.9629], ["O", 0.2713, 0.3674, 0.6594], ["O", 0.8736, 0.8887, 0.5846], ["O", 0.6822, 0.775, 0.8149], ["O", 0.7793, 0.2952, 0.5415], ["O", 0.4042, 0.5108, 0.701], ["O", 0.6397, 0.0116, 0.7793], ["Si", 0.7258, 0.3758, 0.5756], ["Si", 0.7986, 0.9077, 0.4824], ["Si", 0.6097, 0.5665, 0.9326], ["O", 0.3992, 0.1156, 0.5473], ["Si", 0.2705, 0.9938, 0.6425], ["Si", 0.9176, 0.5127, 0.5694], ["O", 0.5225, 0.5085, 0.4896], ["O", 0.9395, 0.6222, 0.4745], ["O", 0.9412, 0.7707, 0.9558], ["O", 0.518, 0.6243, 0.9049], ["Si", 0.2738, 0.1301, 0.5667], ["O", 0.2848, 0.2416, 0.8004], ["Si", 0.8414, 0.9588, 0.8546], ["O", 0.5838, 0.6713, 0.5452], ["O", 0.572, 0.3799, 0.8581], ["O", 0.9668, 0.4936, 0.7442], ["Si", 0.317, 0.3456, 0.6157]]}, "definitions": "The barrier for holes is the channel's valence edge less the insulator's, and that for electrons is the insulator's conduction edge less the channel's. By our own rule, the glass's valence edge passes over one filled level for every 20 anions, which in oxides usually puts it 0.2 to 0.7 eV under the highest, and with nitrogen can put it further. Its conduction edge passes over up to as many empty levels that are spread over fewer than ten atoms.", "run_times": ["r²SCAN and HSE06 on the channel's crystal in our DFT code (8 atoms): 322 s on 16 vCPUs (Intel Xeon).", "melt, quench and vibrations of the glass with PET-MAD, 6 runs (118 atoms): 2,426 to 2,746 s each on 4 vCPUs (AMD EPYC).", "r²SCAN relaxation of the glass in our DFT code, 6 runs (118 atoms): 82 to 181 s each on 16 vCPUs (AMD EPYC, Intel Xeon).", "levels of the glass in our DFT code, once with HSE06 and twice with dielectric-dependent PBE0, 6 runs (118 atoms): 219 to 574 s each on 16 vCPUs (AMD EPYC, Intel Xeon).", "melt and quench of the insulator on the channel with PET-MAD, 10 runs (262 atoms): 697 to 2,441 s each on 16 vCPUs (AMD EPYC, Intel Xeon).", "r²SCAN relaxation of the stack in our DFT code, 10 runs (262 atoms): 252 to 431 s each on 16 vCPUs (AMD EPYC, Intel Xeon)."]}